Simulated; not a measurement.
{"formula": "Ba3TeO6", "space_group": "R-3", "property": "Bader charges", "method": {"name": "r²SCAN, with Bader's analysis of the density", "program": "our DFT code", "known_error": "In our tests on over 100 crystals, our DFT code's and VASP's mean charges of an element differed by 0.01 e in the median, and by about 0.3 e at most, in perchlorates, where our DFT code's match a calculation with all the electrons."}, "notes": ["A Bader charge is not an oxidation state: in a salt it's usually smaller, and in an alloy it also counts how the atoms share the space.", "Our own script averages the atoms' charges, and gives any maximum of the density on a bond between two like atoms of a non-metal or metalloid to those atoms.", "The values leave out spin–orbit coupling.", "The remaining notes are on the crystal's structure and ground state.", "The gap in r²SCAN is typically 20 to 30% too narrow, by our tests."], "caution": "The crystal's structure or ground state is in some doubt; see the notes after the results.", "values": {"mean_charges_e": {"Ba": 1.58, "Te": 3.36, "O": -1.35}, "mean_basin_volumes_Å3": {"Ba": 26.1, "Te": 8.8, "O": 16.7}}, "structure": {"cell": {"a": 10.361, "c": 12.096}, "sites": [["Ba", "18f", 0.0352, 0.2686, 0.211], ["Te", "3a", 0, 0, 0], ["Te", "3b", 0, 0, 0.5], ["O", "18f", 0.0237, 0.1635, 0.9062], ["O", "18f", 0.0223, 0.1671, 0.4102]], "relaxed_in": "r²SCAN", "starting_structure": "a calculated one from the Alexandria database"}, "ground_state": {"method": "r²SCAN", "program": "our DFT code", "energy_above_hull_meV_per_atom": 82, "magnetic_order": "none"}, "notes_on_the_results": {"notes": ["The remaining notes are on the crystal's structure and ground state.", "The crystal lies 82 meV per atom above another structure of this formula, one built by analogy with a form of Sr₃TeO₆, in space group P-1."]}, "run_times": {"this_property": ["Our DFT code, r²SCAN single point with Bader charges (20 atoms, 108 k-points): 9 s on 16 vCPUs (AMD EPYC)."]}}